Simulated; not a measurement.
{"formula": "RbK2AsO4", "space_group": "I-42m", "property": "band gap", "method": {"name": "HSE06, without phonons or spin–orbit coupling, but for the values that name the coupling", "program": "dft", "known_error": "In our tests on crystals other than halides to which it gave 4 to 6 eV, HSE06 missed 14 measured band gaps by 0.4 eV on average, nearly always too narrow, and 28 edges of absorption by as much, either way."}, "notes": ["Coordinates of k are in the reciprocal axes of the conventional cell."], "caution": "The crystal's structure or ground state is in some doubt; see the notes after the results.", "structure": {"cell": {"a": 6.432, "c": 7.44}, "sites": [["Rb", "2a", 0, 0, 0], ["K", "4d", 0, 0.5, 0.25], ["As", "2b", 0, 0, 0.5], ["O", "8i", 0.1542, 0.1542, 0.3708]], "relaxed_in": "r²SCAN", "starting_structure": "a calculated one, made by putting other elements into a structure from the Materials Project or the Crystallography Open Database and relaxing it with the learned potential PET-OMat"}, "values": {"band_gap_eV": 5.16, "gap_type": "indirect", "valence_top_at": "zone-boundary point k = (0.5, 0.5, 0)", "conduction_bottom_at": "Γ", "least_direct_gap_eV": 5.26, "least_direct_gap_at": "Γ", "band_gap_with_spin_orbit_eV": 5.16}, "ground_state": {"method": "r²SCAN", "program": "dft", "energy_above_hull_meV_per_atom": 36, "band_gap_eV": 4.09, "magnetic_order": "none"}, "notes_on_the_results": {"notes": ["Spin–orbit coupling doesn't change the gap in r²SCAN on this structure, and so is taken not to change HSE06's.", "The remaining notes are on the crystal's structure and ground state.", "The crystal's relaxation moved far from the starting structure."]}, "run_times": {"this_property": ["HSE06 single point with band energies (8 atoms, 32 k-points, bands at 1 k-point): 6 s on 16 vCPUs (Intel Xeon).", "r²SCAN+SOC single point with band energies (8 atoms, 75 k-points, with a search for the band edges over many further k-points): 10 s on 16 vCPUs (Intel Xeon).", "Together these used 4.3 vCPU-minutes.", "Of these, the runs added for a study of the band edges with spin–orbit coupling (methods run: r²SCAN+SOC) used 2.7 vCPU-minutes.", "A calculation may also rest on runs that weren't added for it."]}}